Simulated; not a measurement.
{"formula": "RhPdBi", "space_group": "P4/nmm", "property": "optical response and colour of a metal", "method": {"name": "r²SCAN", "program": "dft", "known_error": "In our tests on 21 metals, its reflectance near 633 nm missed the measured one by 4 percentage points in the median, but by 19 to 28 in copper, TiN and AuAl₂, and in an earlier test by 38 in VN."}, "notes": ["The spectrum is that of independent particles, without local fields or spin–orbit coupling. The free electrons' damping isn't calculated, but taken as 0.1 eV. The transitions between bands are smeared by 0.1 eV, and their lifetimes, which would smooth peaks and dips, are left out.", "A reflectance is a flat surface's at normal incidence, and the colour is that of its mirror reflection in daylight. They and ε are means over polarisations. The film is free-standing and has that mean ε, and the sunlight is AM1.5G. The sphere is far smaller than the wavelength, and a value for a range is a mean over photon energy.", "The lowest plasmon is taken as the first energy at which ε₁ rises through zero with an ε₂ under 2, or under 5 if that zero is sharp. The strongest peak of energy loss can lie far higher. Over 8 eV ε₁ often grazes zero, so the plasmon can be many eV wide, and another zero could have counted. Its energy hasn't been tested against measurement."], "structure": {"origin_choice": 2, "cell": {"a": 4.146, "c": 6.564}, "sites": [["Rh", "2a", 0.75, 0.25, 0], ["Pd", "2c", 0.25, 0.25, 0.3106], ["Bi", "2c", 0.25, 0.25, 0.7301]], "relaxed_in": "r²SCAN", "starting_structure": "a calculated one from the Alexandria database"}, "values": {"unscreened_plasma_energy_of_free_electrons_eV": 3.14, "least_unscreened_plasma_energy_over_polarisations_eV": 2.24, "polarisation_of_plasmon_and_onset": "across c", "lowest_plasmon_eV": 13.48, "interband_onset_eV": null, "reflectance_percent": {"450 nm": 54, "550 nm": 57, "633 nm": 63, "650 nm": 65}, "permittivity_at_633_nm": {"ε1": -7.6, "ε2": 24}, "interband_ε2": {"0.5 eV": 6.7, "0.75 eV": 23, "1 eV": 70, "1.25 eV": 50, "1.5 eV": 40, "2 eV": 23, "3 eV": 12, "5 eV": 8.6}, "plasmonic_quality_−ε1/ε2_at_633_nm": 0.32, "colour_CIELAB": {"L*": 81, "a*": 3, "b*": 4, "C*": 5}, "sunlight_absorbed_by_an_opaque_piece_percent": 39, "daylight_through_a_10_nm_film_percent": 22, "width_of_hyperbolic_range_eV": 0.05, "absorption_of_a_small_sphere_in_water_um2_per_um3": {"400 to 700 nm": 16, "700 to 1350 nm": 3.1}, "mean_interband_ε2_from_800_to_2500_nm": 40}, "ground_state": {"method": "r²SCAN", "program": "dft", "energy_above_hull_meV_per_atom": 24, "magnetic_order": "none"}, "notes_on_the_results": {"notes": ["The free electrons' plasma energy is 3.14 eV (3.5 across c and 2.2 along c). The plasmon is given for light polarised across c, where the crystal conducts best. That polarisation's ε₁ first rises through zero at 0.51 eV, but with an ε₂ of 16 that is too damped to count as a plasmon. The lowest zero that is sharp, or has little loss, is the plasmon at 13.48 eV.", "Up to 8 eV, the mean ε₂ of the transitions between bands has a local peak of 70 at 1.0 eV. For light polarised across c, the ε₂ of the transitions between bands is already over 1 at 0.3 eV, the lowest energy that is looked at, so no onset is given. A clear window, in which it stays under 1 just above the plasmon, is looked for only where the plasmon lies under 5 eV.", "The absorption of a small sphere of it in water has no strong, clear peak between 0.5 and 5 eV, but rises to 57 μm² per μm³ by 5 eV. The sphere's plasmon needs ε₁ near −3.5 and a small ε₂.", "From 0.38 eV to 0.43 eV the crystal is hyperbolic: ε₁ is negative for one polarisation and positive for another, and in both larger in size than ε₂. The loss matters least at 0.39 eV, where ε is −39 + 31i across c and 18 + 14i along c. Its lower end is set by the positive ε₁, and just beyond it ε is 14 + 16i along c. Its upper end is set by the negative ε₁, and just beyond it ε is −21 + 22i across c."]}, "run_times": {"this_property": ["r²SCAN single point with independent-particle optics (6 atoms, 512 k-points, 106 bands, k·p interpolation between the k-points): 64 s on 4 vCPUs (AMD EPYC)."]}}